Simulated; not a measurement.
{"formula": "Sc6Zn5Sn", "space_group": "Cmmm", "property": "surface energy and work function", "of": {"face": "(0 0 1)", "terminations": ["Zn2Sn, with 3 Sc at 1.74 Å beneath it as cut", "3 Sc, with 3 Zn at 1.63 Å beneath it as cut"]}, "method": {"name": "r²SCAN on a slab", "program": "dft", "known_error": "In our r²SCAN tests, work functions were 0.2 eV too low on average and up to 0.7 (37 faces of 16 crystals), and five elements' mean surface energies within 21% of measurement; compounds' are untested."}, "notes": ["The surface stress is rough: in our test on one face of a metal, it went from 0.8 to 1.9 N/m with the mesh and the thickness.", "The cut breaks 23.5 Sc–Zn (2.83 to 3.04 Å), 11.7 Sc–Sn (2.96 to 3.01 Å), 8.8 Sc–Sc (3.48 to 3.51 Å) and 2.9 Zn–Sn (3.37 Å) bonds per nm², for the two new faces together.", "The slab's two sides differ, so its energy and stress are their means, and any pair of numbers is in the order of the terminations.", "The slab is bare and stoichiometric. A learned potential (PET-OMat) chose its cut and starting positions, from which r²SCAN relaxed it, with its middle held. A reconstruction may have been missed, and no other thickness was tried.", "The values leave out spin–orbit coupling."], "structure": {"cell": {"a": 4.759, "b": 14.321, "c": 6.74}, "sites": [["Sc", "4k", 0, 0, 0.2396], ["Sc", "8n", 0, 0.3288, 0.2421], ["Zn", "2b", 0.5, 0, 0], ["Zn", "4i", 0, 0.1644, 0], ["Zn", "4j", 0, 0.1733, 0.5], ["Sn", "2c", 0.5, 0, 0.5]], "relaxed_in": "r²SCAN", "starting_structure": "a calculated one from the Alexandria database", "slab": {"atoms": 24, "thickness_A": 13.5, "surface_cell": {"a": 4.76, "b": 7.55, "gamma": 108.4}}}, "values": {"mean_surface_energy_J_per_m2": 1.49, "work_function_eV": [4.28, 3.21], "mean_tensile_surface_stress_averaged_over_directions_N_per_m": 1.4, "outer_atoms_move_out_from_slab_middle_A": [{"Zn": -0.12, "Sn": 0.02}, {"Sc": -0.07}]}, "ground_state": {"method": "r²SCAN", "program": "dft", "energy_above_hull_meV_per_atom": 33, "magnetic_order": "none"}, "run_times": {"this_property": ["The learned potential PET-OMat, first guess at the structure, which DFT may not use (12 atoms): 10 s on 4 vCPUs (AMD EPYC).", "The learned potential PET-OMat, screening and relaxations of candidate slabs, 3 runs (at most 112 atoms): from 22 s (1 face) to 4.3 min (14 faces) on 16 vCPUs (AMD EPYC), summing to 5.5 min.", "r²SCAN relaxation in a fixed cell, 3 runs (cell with vacuum, 4 steps): from 57 s (60 atoms, 18 k-points) to 86 s (24 atoms, 48 k-points) on 16 vCPUs (Intel Xeon), summing to 3.4 min.", "r²SCAN single point, 6 runs: from 17 s (12 atoms, 1,080 k-points) to 2.4 min (12 atoms, 1,008 k-points) on 16 vCPUs, summing to 6.0 min.", "Together these used 4.0 vCPU-hours.", "These runs were for 3 cuts of its faces together."]}}